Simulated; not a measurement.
{"formula": "LaAgSnTe3", "space_group": "P2_1/m", "property": "Seebeck coefficient against doping and temperature", "of": {"carriers": "holes"}, "method": {"name": "Boltzmann equation at a constant relaxation time, on r²SCAN's bands with spin–orbit coupling and without rVV10", "program": "The DFT code and BoltzTraP2 26.3.1", "known_error": "In our tests on 18 doped crystals with gaps under 1 eV in r²SCAN, it missed 76 measured coefficients by 24 μV/K in the median, and nine in ten by under 100. Our checks add no k-points between the lines that a note describes, so a value can occasionally be off by several times what they show, above all where many bands cross near an edge, as in a supercell."}, "notes": ["Each mass is that of one parabolic band with as many holes and the same conductivity or Seebeck coefficient. Those are of the holes alone, and count the undoped crystal's own among them.", "The values without an axis are for grains of all orientations side by side. In so low a symmetry the axes are the conductivity's principal ones, which are found anew at each doping and temperature.", "While one sign of carrier conducts, the coefficient depends on how the relaxation time changes with energy, and not on its length. The second set of values has scattering in proportion to the density of states, which in doped crystals missed measurements by more, nearly always falling short, and sometimes had the wrong sign.", "The highest power factor is sought among the dopings of 10¹⁷ to 10²¹ per cm³ that give the coefficient the carriers' own sign, and leave the Fermi level within 0.5 eV of the gap.", "Doping only moves the Fermi level in the static crystal's bands, which is crude at 10²¹ per cm³. Phonon drag and polarons are left out, and whether the crystal can be so doped or so heated isn't calculated.", "The remaining notes are on the crystal's structure and ground state.", "r²SCAN+rVV10 puts Cu's and Ag's filled d levels too high, so such a compound's gap is typically 0.6 to 1.1 eV too narrow, and can close."], "caution": "Some of these results are doubtful; see the notes after them.", "values": {"net_doping_per_cm3": [1e+18, 1e+19, 1e+20, 1e+21], "seebeck_coefficient_microvolt_per_K": {"300 K": [392, 200, 63, 23], "600 K": [488, 293, 130, 53], "900 K": [509, 367, 191, 84]}, "seebeck_coefficient_with_scattering_by_density_of_states_microvolt_per_K": {"300 K": [352, 160, 14, -18], "600 K": [427, 230, 52, -39], "900 K": [466, 286, 99, -32]}, "seebeck_coefficient_by_axis_microvolt_per_K": {"best conducting": {"300 K": [388, 196, 59, 6], "600 K": [479, 284, 118, 28], "900 K": [495, 351, 173, 57]}, "second": {"300 K": [394, 203, 65, 49], "600 K": [488, 294, 126, 93], "900 K": [519, 362, 185, 127]}, "third": {"300 K": [423, 228, 83, 11], "600 K": [544, 350, 195, 33], "900 K": [544, 452, 272, 57]}}, "conductivity_over_relaxation_time_1e18_per_ohm_m_s": {"300 K": [0.083, 0.8, 6.1, 23], "600 K": [0.066, 0.64, 5.1, 21], "900 K": [0.053, 0.46, 3.9, 19]}, "conductivity_over_relaxation_time_by_axis_1e18_per_ohm_m_s": {"best conducting": {"300 K": [0.15, 1.5, 10, 29], "600 K": [0.11, 1.1, 8.4, 27], "900 K": [0.088, 0.76, 6.2, 24]}, "second": {"300 K": [0.08, 0.78, 6.1, 26], "600 K": [0.065, 0.63, 5.1, 24], "900 K": [0.051, 0.45, 3.8, 22]}, "third": {"300 K": [0.016, 0.17, 1.8, 13], "600 K": [0.017, 0.17, 1.8, 13], "900 K": [0.02, 0.18, 1.7, 11]}}, "undoped_seebeck_coefficient_microvolt_per_K": {"600 K": 347, "900 K": 228}, "undoped_seebeck_coefficient_with_scattering_by_density_of_states_microvolt_per_K": {"600 K": 693, "900 K": 470}, "undoped_seebeck_coefficient_by_axis_microvolt_per_K": {"best conducting": {"600 K": 404, "900 K": 226}, "second": {"600 K": 488, "900 K": 326}, "third": {"600 K": -149, "900 K": 59}}, "undoped_conductivity_over_relaxation_time_1e18_per_ohm_m_s": {"600 K": 0.00056, "900 K": 0.021}, "undoped_conductivity_over_relaxation_time_by_axis_1e18_per_ohm_m_s": {"best conducting": {"600 K": 0.00094, "900 K": 0.034}, "second": {"600 K": 0.0005, "900 K": 0.018}, "third": {"600 K": 0.00025, "900 K": 0.01}}, "undoped_carriers_of_each_sign_per_cm3": {"600 K": 6100000000000000.0, "900 K": 3e+17}, "fermi_level_below_the_valence_band_top_eV": {"300 K": [-0.06, 0.01, 0.14, 0.37], "600 K": [-0.18, -0.05, 0.11, 0.35], "900 K": [-0.32, -0.15, 0.05, 0.32]}, "conductivity_mass_in_electron_masses": {"300 K": [0.34, 0.35, 0.47, 1.2], "600 K": [0.43, 0.44, 0.55, 1.3], "900 K": [0.6, 0.61, 0.72, 1.5]}, "seebeck_mass_in_electron_masses": {"300 K": [0.45, 0.45, 0.46, 0.77], "600 K": [0.48, 0.48, 0.54, 0.9], "900 K": [0.58, 0.58, 0.64, 0.98]}, "highest_power_factor_over_relaxation_time_1e10_W_per_m_K2_s": {"300 K": 3.4, "600 K": 8.6, "900 K": 15}, "doping_at_that_power_factor_per_cm3": {"300 K": 2e+19, "600 K": 9e+19, "900 K": 3e+20}, "seebeck_coefficient_at_that_power_factor_microvolt_per_K": {"300 K": 154, "600 K": 138, "900 K": 135}, "gap_of_these_bands_eV": 0.94}, "structure": {"cell": {"a": 9.117, "b": 4.36, "c": 9.734, "beta": 102.48}, "sites": [["Ag", "2e", 0.0784, 0.25, 0.0772], ["La", "2e", 0.1764, 0.25, 0.7387], ["Sn", "2e", 0.6628, 0.25, 0.6546], ["Te", "2e", 0.0931, 0.25, 0.3746], ["Te", "2e", 0.5832, 0.25, 0.3354], ["Te", "2e", 0.7512, 0.25, 0.0018]], "relaxed_in": "r²SCAN+rVV10", "starting_structure": "a calculated one from the Alexandria database"}, "ground_state": {"method": "r²SCAN+rVV10", "program": "dft", "energy_above_hull_meV_per_atom": 41, "magnetic_order": "none"}, "notes_on_the_results": {"notes": ["The undoped crystal's own electrons and holes change the coefficient by 10 μV/K or more up to 10¹⁸ per cm³ at 900 K, and the second set's often at heavier doping and lower temperature too. Those values hang on the gap, and on giving electrons and holes the same relaxation time. r²SCAN usually makes a gap too narrow. HSE06 gives these bands a gap of 1.11 eV.", "The bands have a gap of 0.94 eV, against a gap of 0.98 eV without spin–orbit coupling. r²SCAN puts empty f bands too low and filled ones too high, so these results would be unreliable if the narrow f bands of La lay near a band edge, which this calculation doesn't tell.", "Within 0.3 eV of their top, the valence bands have maxima at the zone-boundary point k = (0.5, 0, −0.5) (one valley). Here k is in the reciprocal axes of the conventional cell. Valleys with a barrier of under 15 meV between them count as one. Where two bands cross, the interpolation can make the crossing look like a valley.", "The sums count the calculated bands' states within 1.2 eV of the band edges, with BoltzTraP2's limit on the Fermi function's argument (fd._FD_XMAX) set to 60. For the second set, our script finds the mean squared velocity at each energy in bins of 0.005 meV, on up to eight randomly shifted k-meshes.", "BoltzTraP2 interpolated the bands from 933 k-points that symmetry leaves distinct, and misses further points near the edges by about 1 meV. The crystal's lattice planes lie up to 9.5 Å apart, so each k-point near a band edge was put on a line of 16 across the zone, at right angles to those planes. As a check, the sums were repeated with lines of half as many, and with a Fourier series that is smoother from one line to the next, each time with other random shifts. That changes the given tables of Seebeck coefficients and conductivities by 2% or less, with a coefficient's size taken as at least 86 μV/K and at most 500.", "The undoped values hang on the gap, and the coefficient above all on the assumption that electrons and holes have the same relaxation time. At 600 K they hold only for a perfect crystal, since a real one's defects can outnumber so few carriers. At 300 K so few carriers cross the gap that they aren't given."]}, "run_times": {"this_property": ["r²SCAN single point, 2 runs (12 atoms): 13 s (24 k-points) and 23 s (100 k-points) on 4 vCPUs (AMD EPYC).", "r²SCAN single point with band energies (12 atoms, 24 k-points, bands at 85 k-points): 16 s on 16 vCPUs (AMD EPYC).", "r²SCAN single point with band energies (12 atoms, 24 k-points, bands at 22 k-points): 29 s on 4 vCPUs (AMD EPYC).", "r²SCAN+SOC single point with band energies, 3 runs (12 atoms, 24 k-points): from 41 s (bands at 33 k-points) to 2.0 min (bands at 99 k-points) on 16 vCPUs (Intel Xeon), summing to 4.4 min.", "r²SCAN+SOC single point with band energies, 4 runs (12 atoms, 24 k-points, bands at 178 k-points): 3.4 to 5.0 min each on 16 vCPUs (Intel Xeon), summing to 16 min.", "BoltzTraP2, band interpolation and Boltzmann transport, 3 runs (12 atoms, 18 bands): from 15 s to 19 s (both of those: 933 irreducible k-points) on 4 vCPUs (AMD EPYC), summing to 52 s.", "BoltzTraP2, band interpolation and search for valleys (12 atoms, 18 bands, 227 irreducible k-points): 3 s on 4 vCPUs (AMD EPYC).", "Together these used 5.6 vCPU-hours."]}}